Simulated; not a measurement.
{"formula": "TlYGeBr6", "space_group": "P312", "property": "refractive index and optical absorption", "method": {"name": "r²SCAN+rVV10 by independent particles, moved to HSE06's gap, without excitons, local fields, phonons or spin–orbit coupling", "program": "dft", "known_error": "In our tests on 54 crystals with direct gaps over 1.2 eV, it missed the refractive index measured below the gap by 3% on average, while Abbe numbers were about a quarter too high, and absorption near the edge was often only half the measured."}, "notes": ["The onsets share the error of HSE06's gap. In our tests on ten halides of Tl or Pb, HSE06 without spin–orbit coupling missed the measured gap by 0.3 eV on average, either way.", "In our tests on five halides of Tl or Pb, HSE06's gap with the coupling was 0.4 to 1.0 eV narrower than the measured one.", "Coordinates of k are in the reciprocal axes of the conventional cell.", "The remaining notes are on the crystal's structure and ground state.", "The gap of a halide in r²SCAN+rVV10 is typically 25 to 35% too narrow, by our tests.", "With spin–orbit coupling a gap in r²SCAN+rVV10 is usually too narrow, so it needn't be nearer the real one than the gap without."], "caution": "Some of these results are doubtful; see the notes after them.", "values": {"refractive_index_at_long_wavelengths": 2.07, "electronic_permittivity": 4.28, "refractive_index_at_589_nm": 2.16, "refractive_index_at_589_nm_by_polarisation": {"across c": 2.18, "along c": 2.14}, "birefringence_at_long_wavelengths": 0.031, "birefringence_at_589_nm": 0.04, "abbe_number": 15, "onset_of_direct_absorption_at_1_per_μm_eV": 4.17, "onset_above_band_gap_eV": 0.26, "onset_of_direct_absorption_at_10_per_μm_eV": 4.19, "direct_absorption_at_589_nm_per_μm": 0, "efficiency_of_an_ideal_solar_cell_0.5_μm_thick_by_direct_absorption_percent": 0.0}, "structure": {"cell": {"a": 7.232, "c": 6.89}, "sites": [["Tl", "1a", 0, 0, 0], ["Y", "1d", "1/3", "2/3", 0.5], ["Ge", "1f", "2/3", "1/3", 0.5], ["Br", "6l", -0.0001, 0.3721, 0.2658]], "relaxed_in": "r²SCAN+rVV10", "starting_structure": "a calculated one from the Alexandria database"}, "ground_state": {"method": "r²SCAN+rVV10", "program": "dft", "energy_above_hull_meV_per_atom": 29, "magnetic_order": "none"}, "notes_on_the_results": {"notes": ["Every transition is moved up by 0.51 eV, which makes the least direct gap 4.17 eV, as in HSE06. The band gap in HSE06 is 3.91 eV, and without phonons nothing is absorbed between the two.", "The transition across r²SCAN+rVV10's least direct gap, at a point near k = (0.54, −0.26, 0.18), is allowed: its Kane energy 2|p|²/m is 1.91 eV, as a mean over polarisations (2.6 across c and 0.44 along c).", "Up to 11 eV, the mean ε₂, smoothed by 0.1 eV, has peaks of 8.1 at 4.5 eV and 7.4 at 5.8 eV.", "Spin–orbit coupling, which is left out, narrows the least direct gap by 0.17 eV, and may move the onsets by as much."]}, "run_times": {"this_property": ["HSE06 single point with band energies (9 atoms, 3×3×3 k-mesh, bands at 6 k-points): 15 s on 16 vCPUs (AMD EPYC).", "r²SCAN+rVV10 single point with independent-particle optics (9 atoms, 4×4×4 k-mesh, 99 bands, k·p interpolation between the k-points): 29 s on 4 vCPUs (AMD EPYC).", "r²SCAN+rVV10 single point with independent-particle optics (9 atoms, 4×4×4 k-mesh, 1 k-point for the optics, 31 empty bands): 21 s on 4 vCPUs (AMD EPYC).", "Together these used 7.3 vCPU-minutes."]}}